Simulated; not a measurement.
{"formula": "RbGaGeSe3", "space_group": "Cmcm", "property": "Bader charges", "method": {"name": "r²SCAN+rVV10, with Bader's analysis of the density", "program": "our DFT code", "known_error": "In our tests on over 100 crystals, our DFT code's and VASP's mean charges of an element differed by 0.01 e in the median, and by about 0.3 e at most, in perchlorates, where our DFT code's match a calculation with all the electrons."}, "notes": ["A Bader charge is not an oxidation state: in a salt it's usually smaller, and in an alloy it also counts how the atoms share the space.", "Our own script averages the atoms' charges, and gives any maximum of the density on a bond between two like atoms of a non-metal or metalloid to those atoms."], "caution": "The crystal's structure or ground state is in some doubt; see the notes after the results.", "structure": {"cell": {"a": 4.041, "b": 15.169, "c": 10.696}, "sites": [["Rb", "4c", 0, 0.2612, 0.25], ["Ga", "4c", 0, 0.5457, 0.25], ["Ge", "4a", 0, 0, 0], ["Se", "4c", 0, 0.9466, 0.25], ["Se", "8f", 0, 0.3755, 0.5595]], "relaxed_in": "r²SCAN+rVV10", "starting_structure": "a calculated one from the Open Quantum Materials Database"}, "values": {"mean_charges_e": {"Rb": 0.81, "Ga": 1.02, "Ge": 0.76, "Se": -0.86}, "mean_basin_volumes_Å3": {"Rb": 28.2, "Ga": 14.1, "Ge": 17.5, "Se": 34.7}}, "ground_state": {"method": "r²SCAN+rVV10", "program": "our DFT code", "energy_above_hull_meV_per_atom": 94, "magnetic_order": "none"}, "notes_on_the_results": {"notes": ["The remaining notes are on the crystal's structure and ground state.", "At its size, the gap in r²SCAN+rVV10 is typically 20 to 40% too narrow, by our tests, and can be under half the real one."]}, "run_times": {"this_property": ["Our DFT code, r²SCAN+rVV10 single point with Bader charges (12 atoms, 120 k-points): 57 s on 4 vCPUs (Intel Xeon)."]}}